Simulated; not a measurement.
{"formula": "Y3Mg3RhCuGa", "space_group": "P-6", "property": "optical response and colour of a metal", "method": {"name": "r²SCAN", "program": "dft", "known_error": "In our tests on 21 metals, its reflectance near 633 nm missed the measured one by 4 percentage points in the median, but by 19 to 28 in copper, TiN and AuAl₂, and in an earlier test by 38 in VN."}, "notes": ["The spectrum is that of independent particles, without local fields or spin–orbit coupling. The free electrons' damping isn't calculated, but taken as 0.1 eV. The transitions between bands are smeared by 0.1 eV, and their lifetimes, which would smooth peaks and dips, are left out.", "A reflectance is a flat surface's at normal incidence, and the colour is that of its mirror reflection in daylight. They and ε are means over polarisations. The film is free-standing and has that mean ε, and the sunlight is AM1.5G. The sphere is far smaller than the wavelength, and a value for a range is a mean over photon energy. The dip is the lowest clear local minimum from 390 to 750 nm, and its place is only rough.", "The lowest plasmon is taken as the first energy at which ε₁ rises through zero with an ε₂ under 2, or under 5 if that zero is sharp. The strongest peak of energy loss can lie far higher. Over 8 eV ε₁ often grazes zero, so the plasmon can be many eV wide, and another zero could have counted. Its energy hasn't been tested against measurement."], "values": {"unscreened_plasma_energy_of_free_electrons_eV": 3.49, "least_unscreened_plasma_energy_over_polarisations_eV": 2.75, "polarisation_of_plasmon_and_onset": "along c", "lowest_plasmon_eV": 12.53, "interband_onset_eV": null, "reflectance_percent": {"450 nm": 60, "550 nm": 64, "633 nm": 59, "650 nm": 58}, "permittivity_at_633_nm": {"ε1": -4.1, "ε2": 21}, "dip_in_reflectance": {"wavelength_nm": 650, "reflectance_percent": 58}, "interband_ε2": {"0.5 eV": 87, "0.75 eV": 58, "1 eV": 29, "1.25 eV": 26, "1.5 eV": 25, "2 eV": 22, "3 eV": 8.4, "5 eV": 6.2}, "plasmonic_quality_−ε1/ε2_at_633_nm": 0.19, "colour_CIELAB": {"L*": 83, "a*": -4, "b*": 3, "C*": 5}, "sunlight_absorbed_by_an_opaque_piece_percent": 36, "daylight_through_a_10_nm_film_percent": 23, "width_of_hyperbolic_range_eV": 0.0, "absorption_of_a_small_sphere_in_water_um2_per_um3": {"400 to 700 nm": 20, "700 to 1350 nm": 5.3}, "mean_interband_ε2_from_800_to_2500_nm": 41}, "structure": {"cell": {"a": 7.534, "c": 3.945}, "sites": [["Y", "3j", 0.3145, 0.0722, 0], ["Mg", "3k", 0.0887, 0.6614, 0.5], ["Rh", "1b", 0, 0, 0.5], ["Cu", "1c", "1/3", "2/3", 0], ["Ga", "1f", "2/3", "1/3", 0.5]], "relaxed_in": "r²SCAN", "starting_structure": "a calculated one from the Open Quantum Materials Database"}, "ground_state": {"method": "r²SCAN", "program": "dft", "energy_above_hull_meV_per_atom": 17, "magnetic_order": "none"}, "notes_on_the_results": {"notes": ["The free electrons' plasma energy is 3.49 eV (2.7 across c and 4.6 along c). The plasmon is given for light polarised along c, where the crystal conducts best. That polarisation's ε₁ first rises through zero at 4.78 eV, but with an ε₂ of 4.7 that is too damped to count as a plasmon. With such a loss a zero counts only if its width is under a fifth of its energy, and this one's width is 2.34 eV. The lowest zero that is sharp, or has little loss, is the plasmon at 12.53 eV.", "For light polarised along c, the ε₂ of the transitions between bands is already over 1 at 0.3 eV, the lowest energy that is looked at, so no onset is given. A clear window, in which it stays under 1 just above the plasmon, is looked for only where the plasmon lies under 5 eV.", "At 633 nm, depending on the polarisation, it reflects 59% across c and 57% along c, a contrast of 2 points.", "The absorption of a small sphere of it in water has no strong, clear peak between 0.5 and 5 eV, but rises to 75 μm² per μm³ by 5 eV. The sphere's plasmon needs ε₁ near −3.5 and a small ε₂.", "From 4.79 eV to 5.03 eV, ε₁ is negative for one polarisation and positive for another, and that is the widest of several such stretches. But to count as hyperbolic it has to be larger in size than ε₂ in both, and no such range is 0.05 eV wide. Within that stretch it comes nearest at 4.96 eV, where ε is −1.8 + 6.2i across c and 0.16 + 5.9i along c."]}, "run_times": {"this_property": ["r²SCAN single point with independent-particle optics (9 atoms, 396 k-points, 134 bands, k·p interpolation between the k-points): 1.7 min on 4 vCPUs (AMD EPYC)."]}}